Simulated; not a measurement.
{"formula": "Mg2BrCl3", "space_group": "R-3m", "property": "point defect", "of": {"defect": "Ni on Mg's site", "site": ["Mg", "9e", 0.5, 0, 0]}, "method": {"name": "HSE06 supercell at one k-point, with the atoms held where r²SCAN+rVV10 left them after a search in PBEsol, and corrected for its size", "program": "VASP 6.6.1, with our DFT code for the band gap and the permittivities, and pydefect 0.10.1 for the correction", "known_error": "Twelve levels of V to Ni in five semiconductors, none an oxide or halide, lay 0.2 eV too near the valence band on average and up to 0.75."}, "notes": ["Charges from +2 to −2 were calculated, in a supercell of 48 atoms whose images lie 10.4 Å apart. There, at one mean-value k-point, away from Γ, VASP relaxed 26 defect structures with PBEsol, and then, with r²SCAN+rVV10, the best at each charge that the defect held. A relaxation stops, often at its first step in the second functional, once it is predicted to gain under 4 meV more in the first or 8 meV in the second, and that gain is counted. One that runs out of steps may have up to 50 meV left. The size correction (after Kumagai and Oba) uses a static permittivity of 3.5 to 6.3 by axis. Of two sites it is on the one that is lowest at a charge of 0, by 0.26 eV in PBEsol. Its other charges were started only there, and on another site its levels may differ.", "VASP then ran HSE06 on five of the defect's structures and on the perfect cell, with the atoms held. Those are the states that were stable in r²SCAN or might become so, with any other spin that lay lowest in PBEsol but that neither of the two could hold, and the hybrid hasn't tested any other charge. The valence-band top is the perfect cell's highest level, moved by r²SCAN's step from its k-point to the true top, and the gap of 6.5 eV is HSE06's by our DFT code.", "Where Ni has a partly filled d or f shell, its levels are less sure, since its structures and spins come from semilocal functionals, and a hybrid too can misplace such a shell.", "An electron that might trap itself beside it wasn't sought. Only the nearest neighbours are listed, so longer bonds may be left out.", "The remaining notes are on the crystal's structure and ground state.", "The gap of a halide in r²SCAN+rVV10 is typically 25 to 35% too narrow, by our tests."], "caution": "Some of these results are doubtful; see the notes after them.", "values": {"host_band_gap_eV": 6.52, "stable_charges": [1, 0, -1], "transition_levels": [{"charges": "+1/0", "above_valence_band_eV": 0.28, "below_conduction_band_eV": 6.24}, {"charges": "0/-1", "above_valence_band_eV": 4.49, "below_conduction_band_eV": 2.03}]}, "structure": {"cell": {"a": 7.346, "c": 18.01}, "sites": [["Mg", "3a", 0, 0, 0], ["Mg", "9e", 0.5, 0, 0], ["Br", "6c", 0, 0, 0.2459], ["Cl", "18h", 0.1657, 0.8343, 0.5921]], "relaxed_in": "r²SCAN+rVV10", "starting_structure": "a calculated one from the Alexandria database"}, "ground_state": {"method": "r²SCAN+rVV10", "program": "our DFT code", "energy_above_hull_meV_per_atom": 5, "magnetic_order": "none"}, "notes_on_the_results": {"notes": ["As the Fermi level rises through the gap, the defect's charge goes from +1 to 0, then −1. (+1/0) lies 0.28 eV above the valence-band top and 6.24 eV below the conduction-band bottom. (0/−1) lies 4.49 eV above the valence-band top and 2.03 eV below the conduction-band bottom.", "Counting from the valence-band top, the study from r²SCAN+rVV10's energies, in the same gap, has (+1/0) at 0.73 eV; (0/−1) at 4.66 eV; (−1/−2) at 6.32 eV.", "At a charge of 0, with two unpaired electrons and 85% of the atoms' spin on one Ni, it has 4 Cl at 2.43 Å and 2 Br at 2.56 Å, where Mg had 4 Cl at 2.50 Å and 2 Br at 2.64 Å. At a charge of −1, with one unpaired electron and 94% of the atoms' spin on one Ni, it has 4 Cl at 2.41 to 2.91 Å and 2 Br at 2.54 Å, where Mg had 4 Cl at 2.50 Å and 2 Br at 2.64 Å. At a charge of +1, with one unpaired electron and 78% of the atoms' spin on one Ni, it has 4 Cl at 2.33 to 2.42 Å and 2 Br at 2.39 Å, where Mg had 4 Cl at 2.50 Å and 2 Br at 2.64 Å.", "In the study in r²SCAN, the last hole at a charge of +1 is bound hardly more deeply, if at all, than one that traps itself in the perfect crystal, which gains 0.65 eV with its self-interaction avoided. So it may belong or pass to the host, and that charge may not be stable. HSE06 often makes so wide a gap too narrow, by a few tenths of an eV or, in the widest, by over 2 eV, so levels may lie further from one edge or both than is given, and one just inside the true gap may be missed."]}, "run_times": {"this_property": ["Our DFT code, r²SCAN single point, 2 runs (12 atoms): 6 s (3×3×3 k-mesh) and 7 s (5×5×5 k-mesh) on 4 vCPUs.", "Our DFT code, r²SCAN single point with band energies, 3 runs (12 atoms): from 6 s (3×3×3 k-mesh, bands at 3 k-points) to 8 s (4×4×4 k-mesh, bands at 4 k-points) on 4 vCPUs, summing to 22 s.", "Our DFT code, HSE06 single point (12 atoms, 25 k-points): 17 s on 16 vCPUs (Intel Xeon).", "Our DFT code, r²SCAN DFPT Γ-point phonons, permittivity and Born charges with their ground state (12 atoms, 3×3×3 k-mesh, further k-points of its own for the field's response): 21 s on 16 vCPUs (Intel Xeon).", "pydefect, finite-size charge corrections, 28 runs: 2 to 3 s each on 4 vCPUs (AMD EPYC), summing to 62 s.", "Its runs, timed or not, include those on the perfect crystal, and the semilocal search for the defect's structures."]}}